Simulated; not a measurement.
{"formula": "CaSnTeO6", "space_group": "P-31c", "property": "Seebeck coefficient against doping and temperature", "of": {"carriers": "holes"}, "method": {"name": "Boltzmann equation at a constant relaxation time, on HSE06's bands with spin–orbit coupling, as our own script fitted them to its levels and r²SCAN's", "program": "The DFT code and BoltzTraP2 26.3.1", "known_error": "In our only tests with gaps over 1 eV in r²SCAN, on three oxides and TiCoSb, whose gaps reach 2.2 eV, it fell short of all 14 measured coefficients, typically by a third. Our checks add no k-points between the lines that a note describes, so a value can occasionally be off by several times what they show, above all where many bands cross near an edge, as in a supercell."}, "notes": ["Each mass is that of one parabolic band with as many holes and the same conductivity or Seebeck coefficient.", "The values without an axis are for grains of all orientations side by side.", "While one sign of carrier conducts, the coefficient depends on how the relaxation time changes with energy, and not on its length. The second set of values has scattering in proportion to the density of states, which in doped crystals missed measurements by more, nearly always falling short, and sometimes had the wrong sign.", "The highest power factor is sought among the dopings of 10¹⁷ to 10²¹ per cm³ that give the coefficient the carriers' own sign, and leave the Fermi level within 0.5 eV of the gap.", "Doping only moves the Fermi level in the static crystal's bands, which is crude at 10²¹ per cm³. Phonon drag and polarons are left out, and whether the crystal can be so doped or so heated isn't calculated.", "The remaining notes are on the crystal's structure and ground state.", "The gap in r²SCAN is typically 20 to 30% too narrow, by our tests."], "caution": "Some of these results are doubtful; see the notes after them.", "structure": {"cell": {"a": 5.285, "c": 9.99}, "sites": [["Ca", "2b", 0, 0, 0], ["Sn", "2c", "1/3", "2/3", 0.25], ["Te", "2d", "2/3", "1/3", 0.25], ["O", "12i", 0.0191, 0.3767, 0.6413]], "relaxed_in": "r²SCAN", "starting_structure": "a calculated one from the Alexandria database"}, "values": {"net_doping_per_cm3": [1e+18, 1e+19, 1e+20, 1e+21], "seebeck_coefficient_microvolt_per_K": {"300 K": [741, 542, 345, 158], "600 K": [833, 635, 437, 243], "900 K": [882, 683, 485, 289]}, "seebeck_coefficient_with_scattering_by_density_of_states_microvolt_per_K": {"300 K": [688, 489, 291, 98], "600 K": [778, 580, 382, 187], "900 K": [842, 643, 445, 251]}, "seebeck_coefficient_by_axis_microvolt_per_K": {"a": {"300 K": [744, 545, 348, 159], "600 K": [840, 641, 443, 250], "900 K": [894, 695, 497, 301]}, "c": {"300 K": [738, 540, 343, 157], "600 K": [null, null, null, null], "900 K": [null, null, null, null]}}, "conductivity_over_relaxation_time_1e18_per_ohm_m_s": {"300 K": [0.0053, 0.053, 0.52, 4.5], "600 K": [0.0029, 0.029, 0.28, null], "900 K": [null, null, null, null]}, "conductivity_over_relaxation_time_by_axis_1e18_per_ohm_m_s": {"a": {"300 K": [0.0036, 0.036, 0.35, 3.0], "600 K": [0.002, 0.02, 0.2, 1.8], "900 K": [0.0015, 0.015, 0.14, 1.4]}, "c": {"300 K": [0.0087, 0.087, 0.85, 7.3], "600 K": [null, null, null, null], "900 K": [null, null, null, null]}}, "fermi_level_below_the_valence_band_top_eV": {"300 K": [-0.17, -0.11, -0.05, 0.02], "600 K": [-0.4, -0.28, -0.16, -0.04], "900 K": [-0.66, -0.48, -0.3, -0.12]}, "conductivity_mass_in_electron_masses": {"300 K": [5.3, 5.4, 5.4, 6.3], "600 K": [9.9, 9.9, 10, null], "900 K": [null, null, null, null]}, "seebeck_mass_in_electron_masses": {"300 K": [6.8, 6.8, 6.8, 6.6], "600 K": [6.9, 6.9, 6.9, 6.9], "900 K": [6.7, 6.7, 6.7, 6.7]}, "highest_power_factor_over_relaxation_time_1e10_W_per_m_K2_s": {"300 K": 11, "600 K": null, "900 K": null}, "doping_at_that_power_factor_per_cm3": {"300 K": 8e+20, "600 K": null, "900 K": null}, "seebeck_coefficient_at_that_power_factor_microvolt_per_K": {"300 K": 178, "600 K": null, "900 K": null}, "gap_of_these_bands_eV": 4.62}, "ground_state": {"method": "r²SCAN", "program": "dft", "energy_above_hull_meV_per_atom": 0, "magnetic_order": "none"}, "notes_on_the_results": {"notes": ["The holes are so heavy that they may hop rather than move in bands, which the calculation assumes.", "The bands are r²SCAN's, corrected by a fit to HSE06's own levels at 38 k-points. Near the edges the fit misses a point that is left out of it by about 6 meV, on average.", "The bands have a gap of 4.62 eV, against a gap of 3.50 eV in r²SCAN with spin–orbit coupling.", "Within 0.3 eV of their top, the valence bands have maxima at H (2 valleys), at L (3 valleys, 0.10 eV lower), at a point near k = (0.43, −0.21, 0.08) (2 valleys, 0.17 eV lower), at a point near k = (0.67, −0.33, 0.31) (2 valleys, 0.20 eV lower) and further off at other points. Here k is in the reciprocal axes of the conventional cell. Valleys with a barrier of under 15 meV between them count as one. Where two bands cross, the interpolation can make the crossing look like a valley.", "The sums count the calculated bands' states within 1.2 eV of the band edges, with BoltzTraP2's limit on the Fermi function's argument (fd._FD_XMAX) set to 60. For the second set, our script finds the mean squared velocity at each energy in bins of 0.005 meV, on up to eight randomly shifted k-meshes.", "BoltzTraP2 interpolated the bands from 118 k-points that symmetry leaves distinct, and misses further points near the edges by about 3 meV. The crystal's lattice planes lie up to 10.0 Å apart, so each k-point near a band edge was put on a line of 16 across the zone, at right angles to those planes. As a check, the sums were repeated with lines of half as many, and with a Fourier series that is smoother from one line to the next, each time with other random shifts. That changes the given tables of Seebeck coefficients and conductivities by 5% or less, with a coefficient's size taken as at least 86 μV/K and at most 500. Any that it changes by over 5%, or doesn't give, is null, as is an axis's coefficient wherever its conductivity is. So is any mass or power factor that rests on one, or itself changes by over 10%, or whose best doping isn't settled."]}, "run_times": {"this_property": ["r²SCAN+SOC single point with band energies, 4 runs (18 atoms, 48 k-points): from 17 s (bands at 8 k-points) to 46 s (bands at 58 k-points) on 16 vCPUs (Intel Xeon), summing to 1.9 min.", "Gaussian-process model of a hybrid's correction to the bands, 3 runs: 1 to 2 s each on 4 vCPUs (AMD EPYC), summing to 5 s.", "HSE06+SOC single point with band energies, 4 runs (18 atoms, 32 k-points, light settings): from 73 s (bands at 9 k-points) to 3.6 min (bands at 6 k-points) on 32 vCPUs, summing to 7.8 min.", "r²SCAN+SOC single point with band energies (18 atoms, 48 k-points, bands at 83 k-points): 69 s on 16 vCPUs (Intel Xeon).", "BoltzTraP2, band interpolation and Boltzmann transport, 3 runs (18 atoms, 18 bands): from 21 s (118 irreducible k-points) to 22 s (70 irreducible k-points) on 4 vCPUs (Intel Xeon), summing to 64 s.", "BoltzTraP2, band interpolation and search for valleys (18 atoms, 18 bands, 41 irreducible k-points): 2 s on 4 vCPUs (Intel Xeon).", "Together these used 5.1 vCPU-hours."]}}